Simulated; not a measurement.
{"material": "amorphous SiO₂/largely crystalline HfO₂ with an oxide layer of 75% Zr and 25% Nd", "family": "dipole layers between amorphous silica and largely crystalline hafnia", "design": {"dopant": "Zr", "codopant": "Nd", "share": 25}, "added_cations_1e14_per_cm2": {"Nd": 1.81, "Zr": 5.44}, "method": "Learned potentials made this structure. NEP89 quenched the two films, and PET-MAD relaxed them, and then, with every mass set to 25 u, melted the middle of the stack at 5000 K, held it at 3200 K for 4.5 ps, cooled it to 1400 K in 9 ps and then to 100 K, and relaxed it. r²SCAN in our DFT code at 500 eV (PAW, Γ point, dipole correction) then relaxed it for up to 12 steps, towards 0.12 eV/Å. Atoms tagged 0 stayed where the potentials put them, and those tagged 2 moved as one body. The undoped stacks' and crystalline oxides' values were calculated beforehand in our DFT code, with the same PAW files. A threshold shift is the vacuum step of a blank, which is the same stack with a layer of HfO₂, less this stack's. The learned potential is poor for open 4f shells, so it melted La in place of Nd, and only the DFT relaxation tells the two apart. There Nd is trivalent, with its 4f electrons held in the core, so their levels are left out of the gap.", "check_against_measurements": "This method missed its check: for six elements, differences between mean shifts were 0.32 V off, where 0.25 was allowed and predicting no change gives 0.44. That supports a large change's direction, and not its size. The other quantities are unchecked. No measured shift was compared for Nd. No measured shift was compared for Zr.", "limits": "There is no silicon channel, gate metal or fixed charge, and the layer was put at the interface by hand. The potentials have no explicit long-range electrostatics. PET-MAD's energies favour large dipoles more than r²SCAN's do, so it probably exaggerates differences between layers. The slab's free faces can set its gap. The melt's height is fixed by an assumed volume for each oxide, which the added thickness mostly repeats.", "note": "This is one small glass. Its step scatters from glass to glass by 0.6 to 1.2 V, depending on the layer, so only the mean of many is a prediction. A state's shares are as our DFT code divides it among the atoms, and another division would give other shares.", "caution": "Some of these results are doubtful; see the notes after them.", "zero_of_the_shifts": "The blank only adds HfO₂ to HfO₂, which should shift nothing, yet its vacuum step lies 0.26 ± 0.05 V from that of the stack with no layer, for an unknown cause. So the zero of these shifts is unsure by about that much, and those from the blank were mostly more negative than the measured ones. This layer's mean shift is negative from the blank and positive from the stack with no layer, so the calculation doesn't show which way it moves a threshold.", "threshold_shift_of_all_cells_V": {"mean": -0.208, "standard_error": 0.073, "cells": 128, "mean_from_the_stack_with_no_layer": 0.056}, "r2SCAN": {"vacuum_step_hafnia_less_silica_eV": -0.461, "slab_gap_eV": 4.347, "highest_filled_state_shares": {"Si": 0.0, "O": 0.96, "Hf": 0.04, "Zr": 0.0, "Nd": 0.0}, "lowest_empty_state_shares": {"Si": 0.01, "O": 0.36, "Hf": 0.1, "Zr": 0.5, "Nd": 0.04}, "threshold_shift_V": -0.787, "largest_force_left_eV_per_angstrom": 0.079, "dopants": {"Nd": {"effective_coordination_number": 5.36, "oxygen_bond_angstrom": 2.418, "share_of_its_oxygens_on_Si": 0.33, "share_of_its_oxygens_on_Hf": 0.42}, "Zr": {"effective_coordination_number": 5.49, "oxygen_bond_angstrom": 2.084, "share_of_its_oxygens_on_Si": 0.15, "share_of_its_oxygens_on_Hf": 0.73}}, "Si_O_Si_bridges": 44, "oxygens_on_one_Si": 8, "O_O_bonds": 0}, "structure_from_the_learned_potentials": {"cell_angstrom": [10.5, 10.5, 29.0], "elements": "Si O O O O O O Si O Si O O Si O Si Si O O O O O O O Si O Si Si Si O Si O O Si O Si O O O Si Si O O O O O O Si Si O O O O O O Si Si O O O O O Si Si O O O O Si O Si O Si Hf O O Hf O O Hf Hf Hf O O Hf O O Hf O O O O O O Hf Hf O O Hf O O O O O O O O Hf O O Hf O O Hf Hf O O Hf O O O O O O Hf O Hf O O O Hf O O O Hf Hf Hf Hf O O O O O Hf Hf O Zr O O Zr Zr O Zr O Zr O O O Zr O O Nd O O O Nd O O", "tags": "11101010101011101001100101010110001111101001011000011100110100110100000121111222111222112121221211121112111222122122121122212111121221212121222211111111111111111111111", "positions_angstrom": [[7.491, 4.067, 11.938], [2.718, 10.301, 11.209], [6.812, 8.458, 13.297], [4.388, 4.452, 6.015], [2.396, 7.586, 11.521], [7.135, 4.186, 5.948], [2.2, 2.472, 11.712], [8.097, 5.47, 6.324], [7.082, 2.504, 11.957], [2.338, 1.19, 5.76], [6.342, 1.275, 9.768], [5.652, 2.505, 7.393], [5.475, 7.291, 9.617], [6.954, 6.622, 9.776], [9.953, 3.069, 13.234], [0.326, 8.301, 8.385], [9.332, 9.56, 14.279], [5.387, 7.601, 7.993], [7.51, 8.94, 6.926], [6.16, 0.071, 12.223], [10.196, 0.866, 15.741], [2.685, 3.723, 7.728], [7.8, 0.941, 7.517], [1.244, 3.534, 10.852], [9.202, 10.196, 5.371], [6.076, 1.443, 11.35], [0.176, 9.542, 5.702], [3.04, 6.082, 11.285], [9.549, 5.746, 5.623], [3.163, 1.345, 11.01], [8.138, 9.345, 11.109], [5.148, 8.707, 5.731], [6.307, 1.23, 8.164], [0.181, 9.492, 7.316], [1.825, 8.955, 10.869], [5.044, 1.751, 14.386], [9.642, 8.044, 9.459], [4.234, 6.372, 10.164], [7.352, 5.23, 9.07], [5.132, 10.328, 5.987], [8.63, 4.134, 13.22], [1.743, 5.409, 5.787], [5.978, 4.854, 8.229], [1.914, 5.0, 10.651], [0.517, 6.892, 7.594], [3.37, 1.686, 9.445], [6.7, 9.068, 11.806], [0.481, 6.482, 6.02], [0.49, 7.967, 5.235], [2.345, 2.781, 5.302], [3.814, 0.568, 5.442], [5.626, 8.536, 10.687], [1.654, 8.718, 9.267], [10.389, 3.455, 11.705], [2.765, 4.144, 6.157], [6.256, 7.944, 6.662], [7.823, 4.343, 10.363], [7.217, 9.256, 18.294], [8.501, 5.274, 7.899], [4.546, 1.838, 11.672], [6.557, 0.323, 5.324], [7.849, 10.387, 6.255], [8.984, 0.604, 14.692], [0.332, 9.242, 11.464], [1.267, 0.123, 5.13], [1.025, 2.782, 9.428], [5.297, 0.058, 7.613], [2.272, 2.344, 8.473], [1.971, 1.234, 7.343], [5.749, 4.013, 6.839], [7.004, 6.656, 6.044], [9.47, 8.426, 11.032], [10.005, 2.256, 23.435], [3.641, 9.496, 14.451], [9.825, 2.02, 18.074], [0.479, 5.817, 19.774], [5.162, 0.353, 16.52], [3.608, 4.005, 23.861], [2.165, 7.504, 22.34], [4.756, 5.753, 23.428], [3.214, 4.051, 18.483], [7.167, 0.542, 20.2], [5.227, 4.152, 15.372], [10.004, 5.755, 23.443], [6.005, 5.754, 21.843], [6.047, 0.503, 23.809], [0.602, 2.221, 19.784], [2.277, 4.133, 16.221], [8.856, 7.507, 23.87], [7.172, 3.934, 20.129], [8.859, 0.512, 23.87], [1.853, 0.539, 20.222], [8.857, 4.004, 23.865], [4.754, 9.251, 23.433], [0.669, 9.362, 19.691], [0.755, 9.249, 21.858], [4.677, 0.585, 19.599], [8.851, 7.677, 14.016], [9.724, 9.307, 18.147], [0.798, 4.007, 23.808], [7.173, 7.467, 20.183], [10.042, 6.382, 17.882], [1.914, 3.98, 20.214], [3.283, 9.252, 22.046], [9.851, 0.497, 20.084], [1.951, 9.517, 18.049], [3.225, 7.453, 18.415], [8.535, 2.257, 22.046], [0.799, 0.505, 23.808], [7.421, 7.506, 22.336], [1.96, 2.328, 18.251], [3.607, 7.504, 23.86], [10.006, 9.255, 23.445], [5.875, 5.707, 19.677], [8.534, 9.258, 22.059], [3.279, 5.754, 22.044], [8.498, 0.43, 18.624], [0.762, 2.254, 21.852], [7.219, 2.15, 18.119], [9.864, 7.558, 20.104], [0.753, 5.758, 21.856], [3.286, 2.253, 22.051], [6.048, 4.01, 23.808], [5.848, 2.302, 19.73], [3.608, 0.502, 23.864], [5.722, 9.226, 19.686], [0.022, 7.066, 14.989], [4.7, 7.447, 19.956], [9.894, 4.105, 19.598], [7.422, 0.507, 22.342], [1.931, 7.59, 20.062], [8.533, 5.757, 22.055], [6.047, 7.5, 23.804], [8.558, 3.915, 18.018], [7.418, 4.007, 22.336], [3.53, 0.463, 17.836], [4.754, 2.254, 23.44], [9.283, 1.604, 13.421], [6.008, 2.26, 21.858], [9.262, 7.238, 12.112], [0.798, 7.506, 23.818], [6.008, 9.25, 21.851], [2.17, 4.003, 22.335], [2.171, 0.503, 22.337], [4.634, 3.962, 19.95], [5.969, 2.293, 16.205], [4.4, 9.063, 18.082], [7.651, 3.569, 16.039], [0.844, 2.429, 16.414], [8.512, 7.585, 18.604], [6.404, 4.957, 12.701], [0.9, 5.826, 16.402], [2.321, 7.336, 16.5], [6.942, 4.909, 14.705], [0.668, 3.243, 14.272], [7.472, 0.734, 15.271], [4.596, 2.545, 17.792], [5.342, 10.275, 14.551], [7.438, 5.697, 18.239], [3.428, 5.382, 12.672], [1.516, 9.31, 15.526], [2.38, 1.001, 16.129], [4.426, 5.739, 18.137], [10.136, 4.141, 16.703], [3.366, 3.58, 14.039], [1.885, 5.642, 18.338], [7.653, 6.632, 15.204]]}, "structure_after_r2SCAN": {"cell_angstrom": [10.5, 10.5, 29.0], "elements": "Si O O O O O O Si O Si O O Si O Si Si O O O O O O O Si O Si Si Si O Si O O Si O Si O O O Si Si O O O O O O Si Si O O O O O O Si Si O O O O O Si Si O O O O Si O Si O Si Hf O O Hf O O Hf Hf Hf O O Hf O O Hf O O O O O O Hf Hf O O Hf O O O O O O O O Hf O O Hf O O Hf Hf O O Hf O O O O O O Hf O Hf O O O Hf O O O Hf Hf Hf Hf O O O O O Hf Hf O Zr O O Zr Zr O Zr O Zr O O O Zr O O Nd O O O Nd O O", "tags": "11101010101011101001100101010110001111101001011000011100110100110100000121111222111222112121221211121112111222122122121122212111121221212121222211111111111111111111111", "positions_angstrom": [[7.476, 4.225, 11.886], [2.684, 10.282, 11.183], [6.756, 8.579, 13.238], [4.388, 4.452, 6.015], [2.409, 7.554, 11.504], [7.135, 4.186, 5.948], [2.124, 2.456, 11.662], [8.097, 5.47, 6.324], [6.91, 2.712, 11.964], [2.338, 1.19, 5.76], [6.349, 1.357, 9.759], [5.652, 2.505, 7.393], [5.49, 7.321, 9.612], [6.97, 6.654, 9.75], [9.947, 3.202, 13.058], [0.326, 8.301, 8.385], [9.347, 9.683, 14.008], [5.387, 7.601, 7.993], [7.51, 8.94, 6.926], [6.201, 0.176, 12.138], [10.288, 0.973, 15.451], [2.685, 3.723, 7.728], [7.8, 0.941, 7.517], [1.253, 3.575, 10.77], [9.202, 10.196, 5.371], [6.029, 1.565, 11.33], [0.176, 9.542, 5.702], [3.08, 6.058, 11.254], [9.549, 5.746, 5.623], [3.106, 1.328, 10.986], [8.143, 9.407, 11.047], [5.148, 8.707, 5.731], [6.307, 1.23, 8.164], [0.181, 9.492, 7.316], [1.824, 8.913, 10.853], [5.132, 1.8, 14.15], [9.603, 8.074, 9.398], [4.273, 6.391, 10.153], [7.35, 5.254, 9.053], [5.132, 10.328, 5.987], [8.63, 4.245, 13.124], [1.743, 5.409, 5.787], [5.978, 4.854, 8.229], [1.984, 4.999, 10.541], [0.517, 6.892, 7.594], [3.356, 1.665, 9.429], [6.698, 9.159, 11.736], [0.481, 6.482, 6.02], [0.49, 7.967, 5.235], [2.345, 2.781, 5.302], [3.814, 0.568, 5.442], [5.632, 8.607, 10.625], [1.661, 8.681, 9.252], [10.366, 3.634, 11.548], [2.765, 4.144, 6.157], [6.256, 7.944, 6.662], [7.844, 4.363, 10.311], [7.293, 9.406, 17.891], [8.501, 5.274, 7.899], [4.475, 1.856, 11.632], [6.557, 0.323, 5.324], [7.849, 10.387, 6.255], [9.049, 0.72, 14.438], [0.323, 9.203, 11.421], [1.267, 0.123, 5.13], [1.003, 2.775, 9.378], [5.297, 0.058, 7.613], [2.272, 2.344, 8.473], [1.971, 1.234, 7.343], [5.749, 4.013, 6.839], [7.004, 6.656, 6.044], [9.439, 8.442, 10.966], [10.172, 2.418, 23.029], [3.649, 9.612, 14.194], [9.9, 2.198, 17.73], [0.603, 6.02, 19.388], [5.243, 0.45, 16.273], [3.774, 4.167, 23.455], [2.332, 7.666, 21.934], [4.922, 5.915, 23.022], [3.342, 4.192, 18.105], [7.302, 0.677, 19.813], [5.262, 4.209, 15.136], [10.17, 5.918, 23.037], [6.172, 5.916, 21.437], [6.214, 0.665, 23.403], [0.715, 2.394, 19.415], [2.389, 4.263, 15.916], [9.022, 7.669, 23.464], [7.355, 4.065, 19.694], [9.026, 0.674, 23.464], [2.021, 0.689, 19.801], [9.023, 4.166, 23.459], [4.921, 9.413, 23.027], [0.778, 9.53, 19.284], [0.922, 9.411, 21.452], [4.801, 0.748, 19.253], [8.914, 7.787, 13.89], [9.81, 9.463, 17.748], [0.965, 4.169, 23.402], [7.312, 7.633, 19.787], [10.224, 6.627, 17.516], [2.079, 4.118, 19.822], [3.45, 9.414, 21.64], [9.988, 0.648, 19.686], [1.944, 9.817, 17.576], [3.38, 7.542, 18.032], [8.701, 2.419, 21.64], [0.966, 0.668, 23.402], [7.587, 7.668, 21.93], [2.061, 2.467, 17.895], [3.774, 7.666, 23.454], [10.173, 9.417, 23.039], [6.021, 5.867, 19.284], [8.7, 9.42, 21.653], [3.446, 5.916, 21.638], [8.603, 0.571, 18.237], [0.928, 2.417, 21.446], [7.311, 2.261, 17.765], [9.982, 7.742, 19.726], [0.92, 5.921, 21.45], [3.453, 2.415, 21.645], [6.215, 4.173, 23.402], [5.952, 2.44, 19.356], [3.774, 0.664, 23.458], [5.831, 9.383, 19.306], [0.145, 7.261, 14.692], [4.85, 7.568, 19.569], [10.053, 4.288, 19.236], [7.588, 0.669, 21.936], [2.068, 7.774, 19.64], [8.699, 5.919, 21.649], [6.214, 7.662, 23.398], [8.629, 4.039, 17.737], [7.585, 4.169, 21.93], [3.559, 0.666, 17.539], [4.921, 2.416, 23.034], [9.311, 1.715, 13.156], [6.175, 2.422, 21.452], [9.182, 7.231, 11.994], [0.964, 7.668, 23.412], [6.175, 9.412, 21.445], [2.336, 4.166, 21.929], [2.337, 0.665, 21.931], [4.796, 4.136, 19.564], [6.084, 2.372, 15.891], [4.396, 9.246, 17.807], [7.728, 3.746, 15.77], [0.885, 2.588, 16.115], [8.625, 7.753, 18.202], [6.497, 5.27, 12.585], [1.033, 5.985, 16.065], [2.432, 7.528, 16.173], [6.92, 5.141, 14.6], [0.69, 3.369, 14.056], [7.57, 0.878, 15.07], [4.683, 2.669, 17.46], [5.384, 10.295, 14.366], [7.575, 5.861, 17.863], [3.467, 5.309, 12.599], [1.573, 9.499, 15.268], [2.499, 1.282, 15.701], [4.577, 5.874, 17.727], [10.25, 4.342, 16.426], [3.4, 3.468, 13.933], [2.027, 5.788, 17.973], [7.744, 6.832, 15.15]]}, "notes_on_the_results": {"known_limit": "Where our DFT code holds a lanthanide's 4f shell in the core, it uses pslibrary's PAW files with an added f projector. That projector was set by agreement with VASP, so a repeat in VASP isn't wholly independent. "}, "run_times": ["melt and quench of 2 cells with the learned potential PET-MAD, 64 runs (167 atoms): 2,151 to 5,577 s each on 4 vCPUs (AMD EPYC, Intel Xeon).", "r²SCAN relaxation in our DFT code, 128 runs (167 atoms): 138 to 775 s each on 16 vCPUs (AMD EPYC, Intel Xeon).", "HSE06 single point in our DFT code, 4 runs (167 atoms): 468 to 963 s each on 16 vCPUs (AMD EPYC, Intel Xeon)."]}